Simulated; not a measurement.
{"material": "amorphous Si₂N₂O", "defect": "Al in place of Si", "method": "These results are calculated by density functional theory, in the hybrid HSE06 unless a key names another functional. The film is modelled by 6 periodic cells, with no surface, which were chosen from 32 for a low energy, a wide gap and few dangling bonds. First the learned potential PET-MAD-S 1.6 quenched 1 from the melt at about 60 K/ps, with springs to keep hot anions from pairing; learned NEP potentials quenched 5 from the melt at about 4 K/ps and a chosen density, with springs against gas molecules, and the learned PET-MAD-S 1.6 annealed those. r²SCAN then aged each by keeping whichever of over 100 local disturbances lowered it, and r²SCAN+rVV10 relaxed it to zero stress. Plain r²SCAN then relaxed its atoms once more. Each site is a random Si atom of a cell. The film only relaxes about the defect, and isn't melted or annealed with it, so an impurity that was there during growth may be bonded otherwise. Our plane-wave PAW DFT code relaxed each charge at fixed volume and spin, first in r²SCAN (500 eV) from distorted starts and from the neighbouring charges' structures, and then in HSE06 (450 eV) from the best of those, at the k-point (¼, ¼, ¼), with Γ too for the band edges. Spin–orbit coupling and zero-point motion are left out. Charged cells have Kumagai and Oba's correction, and vertical levels that of Gake et al., both in our own code, with the film's dielectric constants from perturbation theory in r²SCAN, at Γ in one to three of its cells.", "known_error": "In our tests, mostly on vacancies, H and main-group guests in oxides and nitrides, a site's thermodynamic level in HSE06 moved by 0.05 eV in VASP at the same structures (root mean square), by 0.2 in a cell four times as large, and by 0.2 with 60% more starts, which moved a mean of six sites by 0.1. Most hardly moved, and a few by 1 eV or more. Those starts moved HSE06's vertical levels by 0.4 eV, and formation energies in both HSE06 and r²SCAN by 0.2, apart from two sites in Si₃N₄. Where we compared them, HSE06's gaps of such cells lay from about 1.5 eV under measured ones (SiO₂ and AlN) to about 1 over (Nb₂O₅), so whether a level near an edge is in a real film's gap isn't settled.", "check_against_measurements": "We found no measured level of an identified defect in an amorphous nitride. In HSE06, eleven vertical levels in amorphous oxides were 0.9 eV from measured absorption, photoemission and detrapping energies (root mean square), which misses our bar of 0.6, though an absorption also has the attraction that these leave out. The error in a change was 1.2 eV, against 2.1 for predicting none. HSE06's thermodynamic levels in two silicate glasses failed against redox potentials in melts: under 80% of pairs were in order, and changes were worse than predicting none. A melt compensates each charge and these cells don't, and the errors follow the defect's charge, by about 1 eV for each unit.", "definitions": "A level is the Fermi level at which two relaxed charges are equal in energy, whatever barrier lies between them. A vertical level keeps the atoms of its first charge, and has no attraction between electron and hole. Each method's edges are its own highest filled and lowest empty levels of the same cell with nothing added. They can be tail states, and they and the film's own traps can lie on the miscoordinated atoms that a fast quench leaves. U is the level at which a charge gains an electron less that at which it loses one. It is given only at sites where every carrier is on or beside the defect, and the spin on the Al changes in both steps with no bond between anions made or broken, so its mean needn't be the difference of the mean levels. A carrier counts as spread if under about half of it lies in a sphere of 15 atoms' volume. So small a cell can't hold a shallow, hydrogen-like state. A state with no unpaired electron is spin-restricted. Each method has its own state of each charge, which is the lowest that it found, except that one with a spread carrier has to be 0.7 eV lower to count, and one with a carrier trapped elsewhere 0.5 eV. Charges that weren't tried can be lower, as the film itself can trap further carriers. A bond is any contact within 0.45 Å of the covalent radii's sum that no third atom bridges at over 80°. Formation energies have the Fermi level at the method's own valence edge, and exchange atoms with fcc Al and Si. They leave out what the glass itself gained, where undoing the defect shows a gain. If the Al held all the change, its formal valence would be the charge plus 4. An atom's spin or share is that in its Voronoi cell.", "charges_tried": ["0", "−1"], "site": "6 of 6", "place_angstrom": [5.02, 3.87, 6.34], "bonds_of_the_Si_that_was_there_in_r2scan": "O at 1.60, O at 1.61, O at 1.63, N at 1.76 Å", "the_host_cells_atoms_by_number_of_bonds_in_r2scan": {"N": {"3": 44}, "O": {"2": 20, "3": 2}, "Si": {"4": 42, "5": 2}}, "structure_before_relaxing_made_from_the_r2scan_host": {"lattice_angstrom": [[10.602, 0.083, -0.054], [0.084, 11.062, -0.032], [-0.054, -0.032, 10.816]], "positions_angstrom": {"N1": [1.18, 4.73, 6.43], "N2": [1.58, 5.72, 3.87], "N3": [7.95, 3.45, 2.6], "N4": [6.39, 2.63, 0.89], "N5": [0.71, 10.54, 4.69], "N6": [7.68, 6.04, 6.36], "N7": [5.09, 1.87, 3.32], "N8": [0.5, 0.35, 10.41], "N9": [1.75, 10.67, 7.6], "N10": [3.73, 3.99, 5.15], "N11": [10.57, 3.55, 3.62], "N12": [10.17, 7.51, 6.52], "N13": [0.47, 1.92, 6.33], "N14": [1.13, 6.64, 10.46], "N15": [5.77, 1.3, 9.47], "N16": [9.42, 2.08, 1.14], "N17": [5.32, 9.5, 9.59], "N18": [10.58, 5.58, 1.64], "N19": [3.13, 9.51, 5.32], "N20": [6.38, 7.42, 2.72], "N21": [7.07, 0.59, 7.64], "N22": [2.62, 10.17, 10.61], "N23": [6.09, 7.38, 8.45], "N24": [8.04, 8.15, 4.47], "N25": [5.72, 9.97, 3.44], "N26": [0.22, 8.9, 9.09], "N27": [7.38, 8.5, 0.16], "N28": [8.34, 10.9, 10.56], "N29": [8.08, 9.09, 7.98], "N30": [3.73, 8.57, 7.42], "N31": [8.54, 4.3, 10.58], "N32": [3.04, 10.73, 2.77], "N33": [9.77, 10.49, 6.89], "N34": [2.86, 6.34, 1.61], "N35": [1.71, 4.02, 0.22], "N36": [4.87, 0.29, 1.04], "N37": [4.46, 8.61, 1.33], "N38": [9.27, 6.07, 4.09], "N39": [8.59, 10.11, 2.65], "N40": [3.58, 7.42, 9.87], "N41": [3.68, 2.65, 10.72], "N42": [8.71, 1.93, 9.42], "N43": [9.44, 1.37, 3.97], "N44": [8.12, 6.32, 1.61], "O45": [0.46, 10.69, 2.09], "O46": [4.87, 2.58, 7.28], "O47": [5.35, 7.4, 5.78], "O48": [2.03, 2.79, 8.4], "O49": [5.41, 4.29, 3.02], "O50": [7.57, 10.56, 5.29], "O51": [3.0, 5.02, 9.05], "O52": [4.33, 0.14, 7.2], "O53": [5.16, 5.25, 7.16], "O54": [7.67, 3.92, 7.96], "O55": [6.46, 3.69, 5.6], "O56": [5.51, 6.3, 0.45], "O57": [1.63, 7.01, 8.02], "O58": [2.65, 6.65, 5.86], "O59": [9.03, 3.58, 5.77], "O60": [1.61, 8.43, 3.27], "O61": [1.81, 1.58, 1.53], "O62": [2.93, 3.52, 2.62], "O63": [3.9, 7.56, 3.81], "O64": [10.26, 3.92, 8.35], "O65": [10.0, 8.79, 0.72], "O66": [9.3, 6.73, 10.06], "Si67": [0.99, 6.46, 6.71], "Si68": [0.83, 3.27, 7.41], "Si69": [1.46, 5.56, 0.87], "Si70": [4.6, 0.22, 2.77], "Si71": [0.49, 0.11, 6.39], "Si72": [4.19, 3.35, 3.59], "Si73": [10.58, 5.25, 3.33], "Si74": [7.97, 6.9, 3.22], "Si75": [5.09, 8.48, 2.91], "Si76": [1.33, 10.3, 9.33], "Si77": [4.08, 7.1, 0.64], "Si78": [2.56, 2.9, 1.18], "Si79": [10.09, 2.6, 5.0], "Si80": [8.82, 3.58, 9.04], "Si81": [7.42, 0.81, 9.34], "Si82": [8.55, 9.61, 0.88], "Si83": [2.66, 3.58, 9.68], "Si84": [7.76, 4.31, 6.38], "Si85": [2.15, 9.88, 3.95], "Si86": [10.47, 7.86, 10.28], "Si87": [4.6, 8.18, 8.77], "Si88": [8.03, 3.11, 0.84], "Si89": [3.24, 10.12, 6.94], "Si90": [9.8, 8.94, 7.67], "Si91": [5.43, 1.14, 7.81], "Si92": [4.38, 9.95, 0.17], "Si93": [2.38, 5.04, 5.22], "Si94": [8.05, 10.49, 6.83], "Si95": [1.72, 11.09, 1.07], "Si96": [9.41, 2.57, 2.75], "Si97": [3.81, 7.97, 5.78], "Si98": [6.9, 8.67, 9.28], "Si99": [6.31, 2.99, 2.57], "Si100": [2.34, 6.48, 9.31], "Si101": [8.84, 7.02, 5.48], "Si102": [10.1, 10.91, 3.35], "Si103": [6.14, 6.57, 6.96], "Si104": [2.43, 7.05, 3.11], "Si105": [5.16, 1.74, 0.12], "Si106": [7.42, 9.69, 3.92], "Si107": [9.22, 5.72, 0.52], "Si108": [6.75, 7.16, 1.07], "Si109": [9.57, 1.02, 10.62], "Al110": [5.02, 3.87, 6.34]}}, "gap_in_hse06_ev": 4.62, "gap_in_r2scan_ev": 3.67, "levels": [{"charges": "0/−1", "above_valence_edge_in_hse06_ev": 1.35, "below_conduction_edge_in_hse06_ev": 3.27, "above_valence_edge_in_r2scan_ev": 0.77, "notes_on_hse06": ["Here a carrier lies mainly on the film's atoms beyond the defect's first neighbours at charge 0, in a trap that the film has anyway or that the defect made."]}], "states_in_hse06": [{"charge": "0", "unpaired_electrons": 1, "carriers": "some trapped elsewhere in the film", "lowest_of_the_charges_tried_at_fermi_levels": "below 1.35 eV", "formation_energy_in_r2scan_ev": 0.48, "bonds_of_the_added_Al": "O at 1.70, O at 1.72, O at 1.74, N at 1.88 Å", "atoms_with_most_spin": [{"atom": "N32", "spin": 0.79, "from_the_added_atom_angstrom": 5.3, "bonds": "Si at 1.71, Si at 1.72 Å"}], "unpaired_electrons_tried_in_either_method": [1], "starts": {"HSE06": 3, "r²SCAN": 9}, "largest_force_ev_per_angstrom": 0.011, "relaxed_positions_of_atoms_that_moved_over_0.15_angstrom": {"N8": [0.41, 0.4, 10.24], "N15": [5.72, 1.16, 9.52], "N32": [3.29, 10.87, 3.33], "N42": [8.57, 1.99, 9.48], "O61": [2.01, 1.4, 1.51], "Si70": [4.78, 0.29, 2.87], "Si95": [1.5, 11.16, 0.78]}}, {"charge": "−1", "unpaired_electrons": 0, "lowest_of_the_charges_tried_at_fermi_levels": "above 1.35 eV", "formation_energy_in_r2scan_ev": 1.25, "correction_included_in_hse06_ev": 0.32, "bonds_of_the_added_Al": "O at 1.69, O at 1.72, O at 1.74, N at 1.88 Å", "unpaired_electrons_tried_in_either_method": [0], "starts": {"HSE06": 1, "r²SCAN": 7}, "largest_force_ev_per_angstrom": 0.026}]}